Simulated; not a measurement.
{"material": "amorphous SiO₂/largely crystalline HfO₂ with an oxide layer of 75% Sr and 25% B", "family": "dipole layers between amorphous silica and largely crystalline hafnia", "design": {"dopant": "B", "codopant": "Sr", "share": 75}, "added_cations_1e14_per_cm2": {"B": 1.81, "Sr": 5.44}, "method": "Learned potentials made this structure. NEP89 quenched the two films, and PET-MAD relaxed them, and then, with every mass set to 25 u, melted the middle of the stack at 5000 K, held it at 3200 K for 4.5 ps, cooled it to 1400 K in 9 ps and then to 100 K, and relaxed it. r²SCAN at 500 eV (PAW, Γ point, dipole correction) then relaxed it for up to 12 steps, towards 0.12 eV/Å. Atoms tagged 0 stayed where the potentials put them, and those tagged 2 moved as one body. The undoped stacks' and crystalline oxides' values were calculated beforehand in the DFT code, with the same PAW files. A threshold shift is the vacuum step of a blank, which is the same stack with a layer of HfO₂, less this stack's.", "check_against_measurements": "This method missed its check: for six elements, differences between mean shifts were 0.32 V off, where 0.25 was allowed and predicting no change gives 0.44. That supports a large change's direction, and not its size. The other quantities are unchecked. No measured shift was compared for B. Measured with Sr alone, in other stacks: the most negative of five caps of unknown dose (Kirsch et al., Applied Physics Letters, 2008), whose shifts were 0.25 to 0.6 V in size (Sivasubramani et al., VLSI Symposium 2007).", "limits": "There is no silicon channel, gate metal or fixed charge, and the layer was put at the interface by hand. The potentials have no explicit long-range electrostatics. PET-MAD's energies favour large dipoles more than r²SCAN's do, so it probably exaggerates differences between layers. The slab's free faces can set its gap. The melt's height is fixed by an assumed volume for each oxide, which the added thickness mostly repeats.", "note": "This is one small glass. Its step scatters from glass to glass by 0.6 to 1.2 V, depending on the layer, so only the mean of many is a prediction. A state's shares are as the DFT code divides it among the atoms, and another division would give other shares.", "zero_of_the_shifts": "The blank only adds HfO₂ to HfO₂, which should shift nothing, yet its vacuum step lies 0.26 ± 0.05 V from that of the stack with no layer, for an unknown cause. So the zero of these shifts is unsure by about that much, and those from the blank were mostly more negative than the measured ones.", "threshold_shift_of_all_cells_V": {"mean": -0.932, "standard_error": 0.089, "cells": 127, "mean_from_the_stack_with_no_layer": -0.661}, "r2SCAN": {"vacuum_step_hafnia_less_silica_eV": 0.524, "slab_gap_eV": 3.357, "highest_filled_state_shares": {"Si": 0.0, "O": 0.95, "Hf": 0.04, "Sr": 0.0, "B": 0.0}, "lowest_empty_state_shares": {"Si": 0.13, "O": 0.61, "Hf": 0.0, "Sr": 0.25, "B": 0.01}, "threshold_shift_V": -1.917, "largest_force_left_eV_per_angstrom": 0.118, "dopants": {"B": {"effective_coordination_number": 2.88, "oxygen_bond_angstrom": 1.379, "share_of_its_oxygens_on_Si": 0.33, "share_of_its_oxygens_on_Hf": 0.5}, "Sr": {"effective_coordination_number": 4.99, "oxygen_bond_angstrom": 2.519, "share_of_its_oxygens_on_Si": 0.62, "share_of_its_oxygens_on_Hf": 0.38}}, "Si_O_Si_bridges": 41, "oxygens_on_one_Si": 14, "O_O_bonds": 0}, "structure_from_the_learned_potentials": {"cell_angstrom": [10.5, 10.5, 29.0], "elements": "Si O O O O O O O O O Si Si O Si O O O O O Si O O Si Si Si O O Si O O O O O Si Si Si Si O O O Si O Si O O Si O Si O O O O O O O Si Si O O Si O Si Si O O Si O O O O O Si Hf Hf O Hf Hf O O O Hf O Hf O O O O O O O O O O O Hf Hf O O O O O O O O O O O Hf O O O Hf O Hf Hf O Hf O O Hf O Hf Hf O O Hf O O Hf O O Hf Hf O Hf O O O Hf O Hf O O Hf Sr O O Sr Sr B O O O Sr O O Sr B O Sr O", "tags": "01001000000011111010000110011010001111010101011010101011001001100001111011121212221222222221112211222112122112121211121212221112211121211112122111111111111111111", "positions_angstrom": [[1.001, 0.464, 6.27], [0.634, 9.045, 9.9], [0.733, 9.462, 5.643], [10.414, 1.648, 5.928], [3.554, 10.465, 12.07], [9.079, 9.995, 8.607], [3.467, 5.588, 7.482], [7.79, 6.24, 5.282], [2.524, 7.428, 5.657], [0.857, 7.606, 7.595], [3.625, 1.691, 6.734], [9.263, 5.832, 5.864], [10.065, 2.198, 12.496], [3.827, 9.081, 11.248], [4.726, 2.413, 12.748], [7.445, 1.742, 15.024], [6.755, 9.588, 16.177], [1.061, 4.887, 7.831], [2.449, 2.26, 11.348], [0.24, 6.236, 8.225], [2.949, 3.075, 7.22], [9.174, 3.035, 7.961], [0.988, 7.881, 5.992], [7.345, 8.197, 16.74], [1.889, 3.745, 11.013], [4.939, 6.402, 5.334], [7.831, 2.153, 5.904], [9.913, 2.226, 10.882], [0.425, 6.494, 9.842], [4.55, 7.909, 7.414], [4.78, 1.604, 10.305], [6.599, 3.22, 7.961], [0.977, 0.293, 7.876], [2.572, 4.368, 8.094], [10.406, 1.542, 13.988], [0.08, 10.314, 9.123], [0.986, 7.788, 10.821], [7.349, 8.987, 10.457], [10.41, 6.859, 5.272], [5.089, 8.307, 11.912], [3.802, 6.824, 6.449], [8.408, 2.389, 10.257], [9.294, 2.764, 6.338], [7.571, 4.672, 9.813], [5.089, 1.95, 6.066], [6.367, 7.775, 11.037], [2.856, 4.201, 9.693], [7.906, 3.385, 8.939], [0.319, 3.557, 10.49], [3.947, 0.714, 7.967], [10.124, 2.743, 15.05], [9.305, 6.053, 7.489], [0.094, 0.936, 10.253], [6.349, 5.993, 7.444], [2.591, 8.016, 11.142], [3.873, 1.56, 11.738], [7.565, 9.588, 8.938], [6.233, 4.165, 5.507], [9.24, 5.856, 13.845], [6.339, 5.727, 5.837], [6.504, 0.295, 8.712], [4.939, 0.434, 9.181], [8.891, 5.857, 15.429], [2.498, 0.951, 5.822], [7.126, 8.416, 7.919], [6.422, 2.822, 6.374], [9.533, 4.225, 5.612], [7.224, 6.807, 11.937], [5.693, 7.018, 9.729], [1.981, 4.818, 12.159], [4.377, 9.54, 9.787], [5.906, 7.376, 8.149], [5.334, 2.827, 19.512], [8.852, 2.671, 19.678], [7.812, 4.737, 15.929], [8.842, 7.032, 23.299], [5.373, 8.068, 19.669], [1.838, 8.286, 21.715], [10.349, 9.444, 19.874], [1.841, 0.312, 21.91], [3.591, 9.698, 22.199], [5.341, 8.286, 21.717], [7.225, 5.355, 18.389], [0.094, 5.882, 23.723], [3.591, 3.075, 23.67], [8.841, 5.56, 21.913], [0.091, 8.322, 23.672], [5.339, 3.036, 21.713], [7.087, 3.074, 23.669], [7.09, 8.324, 23.674], [3.592, 0.635, 23.723], [9.231, 0.395, 14.084], [7.158, 4.164, 20.089], [8.342, 8.913, 17.891], [3.591, 4.447, 22.198], [0.091, 9.697, 22.201], [1.862, 1.425, 18.108], [3.762, 6.943, 19.546], [0.092, 3.074, 23.668], [7.09, 0.635, 23.728], [1.841, 3.037, 21.714], [5.209, 9.398, 18.203], [8.761, 1.268, 17.698], [3.592, 5.884, 23.726], [0.184, 6.888, 19.9], [8.84, 8.286, 21.717], [5.343, 0.311, 21.909], [8.604, 2.822, 16.271], [8.837, 3.872, 18.058], [5.34, 5.561, 21.91], [1.676, 4.062, 17.979], [7.09, 9.697, 22.203], [1.896, 9.416, 18.223], [1.842, 7.032, 23.297], [3.549, 0.2, 18.316], [0.078, 4.18, 20.054], [6.924, 0.104, 18.268], [8.84, 0.31, 21.914], [5.657, 4.124, 17.98], [5.342, 1.782, 23.297], [8.919, 6.445, 18.187], [8.841, 1.782, 23.298], [5.34, 7.032, 23.299], [7.089, 5.885, 23.723], [7.004, 10.439, 13.49], [0.278, 0.207, 18.232], [0.045, 1.634, 19.738], [0.092, 0.635, 23.724], [1.842, 1.784, 23.297], [1.706, 6.765, 17.876], [7.107, 9.468, 20.047], [1.959, 7.941, 19.547], [7.09, 4.448, 22.198], [5.336, 1.357, 17.759], [0.092, 4.448, 22.198], [3.585, 9.451, 20.112], [7.075, 1.628, 19.682], [8.263, 7.407, 15.605], [8.885, 7.913, 19.656], [1.844, 5.562, 21.907], [0.243, 5.487, 18.301], [3.587, 8.325, 23.669], [8.84, 3.036, 21.715], [1.879, 2.871, 19.564], [5.121, 0.726, 14.917], [3.619, 4.103, 20.015], [2.966, 0.251, 15.977], [9.184, 5.468, 11.493], [8.54, 8.511, 13.38], [1.678, 0.39, 15.546], [1.399, 0.947, 14.217], [10.334, 5.6, 16.139], [7.02, 6.826, 19.854], [3.655, 5.39, 17.799], [6.325, 7.06, 17.37], [3.679, 1.629, 19.743], [1.106, 5.936, 14.041], [7.84, 0.699, 14.176], [0.535, 0.076, 16.221], [5.39, 4.284, 10.868], [0.185, 7.558, 12.176]]}, "structure_after_r2SCAN": {"cell_angstrom": [10.5, 10.5, 29.0], "elements": "Si O O O O O O O O O Si Si O Si O O O O O Si O O Si Si Si O O Si O O O O O Si Si Si Si O O O Si O Si O O Si O Si O O O O O O O Si Si O O Si O Si Si O O Si O O O O O Si Hf Hf O Hf Hf O O O Hf O Hf O O O O O O O O O O O Hf Hf O O O O O O O O O O O Hf O O O Hf O Hf Hf O Hf O O Hf O Hf Hf O O Hf O O Hf O O Hf Hf O Hf O O O Hf O Hf O O Hf Sr O O Sr Sr B O O O Sr O O Sr B O Sr O", "tags": "01001000000011111010000110011010001111010101011010101011001001100001111011121212221222222221112211222112122112121211121212221112211121211112122111111111111111111", "positions_angstrom": [[1.001, 0.464, 6.27], [0.683, 9.065, 9.864], [0.733, 9.462, 5.643], [10.414, 1.648, 5.928], [3.589, 10.541, 12.082], [9.079, 9.995, 8.607], [3.467, 5.588, 7.482], [7.79, 6.24, 5.282], [2.524, 7.428, 5.657], [0.857, 7.606, 7.595], [3.625, 1.691, 6.734], [9.263, 5.832, 5.864], [10.008, 2.291, 12.43], [3.824, 9.138, 11.271], [4.682, 2.538, 12.705], [7.232, 1.661, 14.645], [6.456, 9.213, 15.593], [1.061, 4.887, 7.831], [2.413, 2.305, 11.34], [0.24, 6.236, 8.225], [2.949, 3.075, 7.22], [9.174, 3.035, 7.961], [0.988, 7.881, 5.992], [6.988, 7.938, 16.406], [1.84, 3.785, 10.986], [4.939, 6.402, 5.334], [7.831, 2.153, 5.904], [9.88, 2.251, 10.827], [0.457, 6.536, 9.826], [4.55, 7.909, 7.414], [4.773, 1.63, 10.288], [6.599, 3.22, 7.961], [0.977, 0.293, 7.876], [2.572, 4.368, 8.094], [10.269, 1.45, 13.836], [0.078, 10.322, 9.123], [0.986, 7.836, 10.832], [7.357, 8.931, 10.44], [10.41, 6.859, 5.272], [5.069, 8.317, 11.915], [3.802, 6.824, 6.449], [8.363, 2.369, 10.226], [9.294, 2.764, 6.338], [7.62, 4.693, 9.794], [5.089, 1.95, 6.066], [6.324, 7.766, 11.02], [2.812, 4.231, 9.69], [7.906, 3.385, 8.939], [0.294, 3.553, 10.388], [3.947, 0.714, 7.967], [9.973, 2.529, 15.004], [9.305, 6.053, 7.489], [0.063, 0.939, 10.251], [6.349, 5.993, 7.444], [2.579, 8.082, 11.195], [3.862, 1.646, 11.695], [7.565, 9.588, 8.938], [6.233, 4.165, 5.507], [9.201, 5.753, 13.642], [6.339, 5.727, 5.837], [6.504, 0.295, 8.712], [4.939, 0.452, 9.189], [8.71, 5.642, 15.174], [2.498, 0.951, 5.822], [7.126, 8.416, 7.919], [6.422, 2.822, 6.374], [9.533, 4.225, 5.612], [7.1, 6.702, 11.896], [5.651, 7.036, 9.712], [1.798, 4.875, 12.125], [4.37, 9.565, 9.802], [5.906, 7.376, 8.149], [5.078, 2.669, 19.233], [8.615, 2.51, 19.416], [7.612, 4.499, 15.514], [8.58, 6.872, 22.999], [5.093, 7.92, 19.376], [1.576, 8.126, 21.415], [10.022, 9.296, 19.504], [1.579, 0.151, 21.609], [3.328, 9.538, 21.898], [5.078, 8.126, 21.417], [6.944, 5.188, 18.133], [-0.168, 5.722, 23.422], [3.328, 2.915, 23.37], [8.579, 5.399, 21.613], [-0.171, 8.162, 23.371], [5.077, 2.876, 21.413], [6.825, 2.914, 23.369], [6.828, 8.164, 23.374], [3.33, 0.475, 23.423], [9.049, 0.355, 13.727], [6.889, 3.994, 19.8], [7.918, 8.702, 17.566], [3.329, 4.287, 21.898], [-0.171, 9.537, 21.901], [1.619, 1.245, 17.772], [3.507, 6.769, 19.242], [-0.171, 2.914, 23.368], [6.828, 0.475, 23.428], [1.579, 2.877, 21.413], [5.002, 9.212, 17.846], [8.5, 1.024, 17.373], [3.329, 5.724, 23.426], [-0.074, 6.743, 19.611], [8.578, 8.126, 21.417], [5.081, 0.151, 21.609], [8.337, 2.629, 16.021], [8.535, 3.69, 17.771], [5.078, 5.401, 21.61], [1.417, 3.888, 17.714], [6.828, 9.537, 21.903], [1.644, 9.242, 17.936], [1.58, 6.871, 22.997], [3.312, 0.012, 17.987], [-0.211, 4.004, 19.758], [6.694, -0.045, 18.03], [8.578, 0.15, 21.614], [5.414, 3.93, 17.677], [5.079, 1.622, 22.997], [8.644, 6.259, 17.925], [8.578, 1.622, 22.998], [5.078, 6.872, 22.999], [6.827, 5.725, 23.423], [6.835, 10.431, 13.037], [0.035, 0.032, 17.912], [-0.202, 1.464, 19.406], [-0.171, 0.474, 23.424], [1.58, 1.624, 22.996], [1.454, 6.592, 17.572], [6.839, 9.309, 19.765], [1.715, 7.76, 19.25], [6.827, 4.288, 21.898], [5.132, 1.169, 17.417], [-0.17, 4.288, 21.898], [3.356, 9.279, 19.785], [6.832, 1.459, 19.401], [8.029, 7.137, 15.388], [8.603, 7.753, 19.356], [1.581, 5.402, 21.607], [-0.012, 5.318, 18.053], [3.325, 8.165, 23.368], [8.578, 2.876, 21.415], [1.636, 2.677, 19.26], [4.986, 0.493, 14.714], [3.376, 3.926, 19.701], [2.78, 0.013, 15.712], [9.282, 5.517, 11.382], [8.366, 8.478, 13.388], [1.501, 0.175, 15.273], [1.255, 0.822, 13.991], [10.113, 5.393, 15.942], [6.728, 6.673, 19.551], [3.403, 5.2, 17.508], [5.993, 6.789, 17.029], [3.442, 1.451, 19.401], [1.04, 6.058, 14.082], [7.648, 0.679, 13.75], [0.335, -0.204, 15.879], [5.681, 4.412, 11.306], [0.12, 7.626, 12.144]]}, "run_times": ["melt and quench of 2 cells with the learned potential PET-MAD, 64 runs (161 atoms): 2,542 to 6,473 s each on 4 vCPUs (AMD EPYC, Intel Xeon).", "r²SCAN relaxation, 127 runs (161 atoms): 115 to 875 s each on 16 vCPUs (AMD EPYC, Intel Xeon).", "HSE06 single point, 4 runs (161 atoms): 391 to 465 s each on 16 vCPUs (AMD EPYC)."]}